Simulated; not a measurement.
{"material": "amorphous SiO₂/largely crystalline HfO₂ with an oxide layer of 50% Be and 50% La, at 3.6×10¹⁴ cations/cm²", "family": "thinner and thicker dipole layers between amorphous silica and largely crystalline hafnia", "design": {"dopant": "La", "codopant": "Be", "share": 50, "cations": 4}, "added_cations_1e14_per_cm2": {"Be": 1.81, "La": 1.81}, "method": "Learned potentials made this structure. NEP89 quenched the two films, and PET-MAD relaxed them, and then, with every mass set to 25 u, melted the middle of the stack at 5000 K, held it at 3200 K for 4.5 ps, cooled it to 1400 K in 9 ps and then to 100 K, and relaxed it. r²SCAN at 500 eV (PAW, Γ point, dipole correction) then relaxed it for up to 12 steps, towards 0.12 eV/Å. Atoms tagged 0 stayed where the potentials put them, and those tagged 2 moved as one body. The undoped stacks' and crystalline oxides' values were calculated beforehand in the DFT code, with the same PAW files. A threshold shift is the vacuum step of a blank, which is the same stack with a layer of HfO₂, less this stack's. The blank's layer has as many cations as this one. What HSE06 adds to the blank is taken from a blank with eight. No cell was tested for whether bonds still join the silica to the hafnia.", "check_against_measurements": "At this dose the method failed its check. With La, Al and Y, mean shifts from the blank were 0.165 V off, where predicting no shift gives 0.166, though the three came out in the measured order. From the stack with no layer, which wasn't the check's zero, they were 0.05 V off. The measured values were interpolated or scaled from other doses, and the other elements and quantities are unchecked at this one. No measured shift was compared for Be. Measured with La alone, in other stacks: −55 mV for each 10¹⁴/cm² (Suarez-Segovia et al., IEEE Electron Device Letters), and −0.35 V from a cap of unknown dose (Sato et al., VLSI Symposium 2008).", "limits": "There is no silicon channel, gate metal or fixed charge, and the layer was put at the interface by hand. The potentials have no explicit long-range electrostatics. PET-MAD's energies favour large dipoles more than r²SCAN's do, so it probably exaggerates differences between layers. The slab's free faces can set its gap. The melt's height is fixed by an assumed volume for each oxide, which the added thickness mostly repeats.", "note": "This is one small glass. Its step scatters from glass to glass by 0.6 to 1.2 V, depending on the layer, so only the mean of many is a prediction. A state's shares are as the DFT code divides it among the atoms, and another division would give other shares.", "zero_of_the_shifts": "The blank only adds HfO₂ to HfO₂, which should shift nothing, yet its vacuum step lies 0.21 ± 0.05 V from that of the stack with no layer, for an unknown cause. So the zero of these shifts is unsure by about that much, and those from the blank were mostly more negative than the measured ones.", "threshold_shift_of_all_cells_V": {"mean": -0.301, "standard_error": 0.077, "cells": 127, "mean_from_the_stack_with_no_layer": -0.089}, "r2SCAN": {"vacuum_step_hafnia_less_silica_eV": -0.132, "slab_gap_eV": 4.266, "highest_filled_state_shares": {"O": 0.93, "Si": 0.02, "Hf": 0.02, "La": 0.03, "Be": 0.0}, "lowest_empty_state_shares": {"O": 0.53, "Si": 0.1, "Hf": 0.31, "La": 0.06, "Be": 0.0}, "threshold_shift_V": -1.097, "largest_force_left_eV_per_angstrom": 0.091, "dopants": {"Be": {"effective_coordination_number": 2.96, "oxygen_bond_angstrom": 1.566, "share_of_its_oxygens_on_Si": 0.33, "share_of_its_oxygens_on_Hf": 0.67}, "La": {"effective_coordination_number": 4.61, "oxygen_bond_angstrom": 2.362, "share_of_its_oxygens_on_Si": 0.5, "share_of_its_oxygens_on_Hf": 0.6}}, "Si_O_Si_bridges": 43, "oxygens_on_one_Si": 10, "O_O_bonds": 0}, "structure_from_the_learned_potentials": {"cell_angstrom": [10.5, 10.5, 28.0], "elements": "O Si Si O O O Si O O O O Si O Si Si O Si Si O O O Si Si O O O O O O O O O Si O O O Si Si O O O Si O O O O Si O Si O Si O O O O Si O O Si Si O O Si Si O O Si O Si O O O Hf O O Hf O O Hf O O O Hf Hf Hf O O Hf O O Hf O O Hf O O O Hf O O O O O O Hf Hf O O O O O O O O O O O Hf Hf O O O O O O Hf Hf O O Hf O O Hf Hf Hf O O O O Hf O Hf Hf Hf La Be O O O O O Be La", "tags": "110111100111101011111011101101111001010000000011000001100111110010010000122122112221122122111222111111122111211212221221112122122211222221111221111111111", "positions_angstrom": [[1.31, 2.407, 9.876], [2.064, 8.378, 9.557], [0.545, 3.571, 9.051], [0.087, 2.474, 12.324], [10.471, 4.544, 10.208], [8.333, 4.699, 11.864], [6.184, 1.062, 12.308], [4.433, 6.752, 5.464], [5.133, 9.379, 5.96], [10.488, 1.965, 14.904], [4.863, 5.587, 9.73], [9.484, 5.507, 11.069], [9.702, 4.332, 14.114], [8.955, 9.348, 7.101], [7.14, 8.879, 11.379], [5.259, 4.156, 5.52], [9.823, 5.975, 13.91], [6.281, 1.009, 15.188], [2.278, 6.368, 16.798], [5.252, 0.994, 10.94], [5.766, 4.525, 12.818], [8.358, 6.497, 8.354], [2.466, 9.619, 11.501], [7.164, 2.349, 12.243], [3.906, 5.858, 13.986], [4.256, 7.725, 7.902], [8.837, 6.461, 9.9], [10.236, 6.23, 12.304], [6.817, 6.023, 8.278], [5.998, 9.116, 10.193], [6.688, 7.567, 12.142], [5.278, 1.09, 16.471], [5.927, 0.165, 9.668], [9.848, 2.943, 8.077], [9.446, 10.3, 8.315], [3.37, 8.873, 12.566], [4.066, 5.213, 5.898], [0.732, 1.566, 11.166], [5.896, 3.523, 7.931], [5.955, 1.586, 6.005], [10.474, 4.151, 5.788], [6.244, 3.152, 6.385], [1.408, 8.662, 8.138], [2.59, 8.597, 5.897], [10.284, 9.016, 6.175], [8.441, 7.936, 7.675], [6.94, 3.912, 11.883], [9.976, 0.72, 10.657], [6.064, 0.06, 6.619], [7.864, 3.404, 6.198], [1.165, 8.214, 6.605], [2.559, 4.74, 5.451], [1.379, 4.453, 7.954], [7.467, 0.734, 9.655], [1.898, 0.613, 11.777], [1.242, 4.994, 6.402], [0.971, 6.608, 6.434], [2.643, 6.814, 9.641], [0.247, 3.147, 13.788], [8.88, 10.442, 9.819], [7.095, 10.211, 12.352], [6.64, 3.957, 10.275], [9.262, 3.897, 6.862], [3.867, 6.323, 8.691], [3.202, 9.487, 9.982], [5.434, 0.229, 8.118], [4.122, 8.143, 6.303], [1.203, 8.642, 10.917], [6.134, 4.733, 8.992], [9.126, 5.378, 7.504], [7.634, 10.082, 6.462], [3.843, 5.244, 7.497], [2.4, 5.107, 15.082], [5.605, 7.696, 20.733], [5.604, 10.419, 20.539], [0.294, 2.457, 17.291], [9.105, 7.695, 20.731], [7.357, 5.209, 22.494], [0.468, 7.775, 16.711], [6.302, 3.588, 17.34], [9.107, 10.418, 20.54], [0.354, 2.768, 22.544], [9.105, 3.916, 22.121], [9.253, 5.246, 18.378], [3.789, 2.511, 16.947], [3.854, 5.21, 22.494], [9.103, 2.445, 20.731], [3.879, 7.767, 17.355], [3.854, 8.018, 22.546], [7.354, 2.768, 22.549], [8.957, 10.21, 18.542], [0.413, 1.154, 18.912], [9.893, 9.134, 15.559], [9.106, 9.165, 22.123], [0.356, 8.017, 22.546], [0.356, 10.46, 22.496], [0.67, 6.398, 14.818], [2.087, 5.054, 18.436], [1.708, 3.798, 13.807], [5.363, 6.363, 16.817], [7.382, 5.958, 18.866], [3.948, 1.147, 18.737], [7.292, 0.975, 18.925], [0.354, 5.21, 22.494], [2.106, 3.915, 22.12], [9.145, 0.4, 15.156], [4.156, 3.723, 15.282], [7.239, 10.164, 15.132], [7.355, 10.458, 22.496], [3.851, 9.137, 18.824], [3.812, 3.88, 18.389], [9.107, 5.169, 20.536], [9.268, 6.694, 17.0], [2.106, 10.418, 20.539], [5.606, 5.17, 20.538], [5.606, 2.444, 20.734], [3.803, 6.375, 18.926], [5.606, 3.916, 22.121], [7.354, 6.58, 21.02], [7.471, 9.046, 18.09], [9.341, 0.925, 16.978], [0.49, 6.412, 18.829], [2.106, 2.444, 20.731], [0.412, 3.879, 18.712], [3.855, 2.768, 22.547], [3.855, 1.329, 21.022], [5.586, 5.095, 18.342], [7.356, 8.017, 22.548], [2.104, 5.169, 20.538], [2.105, 9.165, 22.122], [8.983, 3.635, 17.12], [5.291, 9.004, 16.732], [0.354, 6.58, 21.02], [5.606, 9.166, 22.123], [0.354, 1.329, 21.021], [2.105, 7.696, 20.73], [3.855, 10.459, 22.497], [2.092, 1.31, 16.949], [1.864, 3.805, 16.654], [2.101, 10.294, 18.355], [0.213, 9.133, 18.264], [7.354, 1.33, 21.022], [3.854, 6.58, 21.02], [5.599, 10.305, 18.312], [7.29, 7.72, 16.026], [7.574, 3.108, 16.626], [8.488, 6.7, 14.355], [7.49, 2.098, 15.383], [2.248, 8.917, 16.795], [8.564, 9.04, 10.594], [5.458, 1.146, 13.772], [4.813, 4.528, 14.088], [4.543, 6.944, 12.067]]}, "structure_after_r2SCAN": {"cell_angstrom": [10.5, 10.5, 28.0], "elements": "O Si Si O O O Si O O O O Si O Si Si O Si Si O O O Si Si O O O O O O O O O Si O O O Si Si O O O Si O O O O Si O Si O Si O O O O Si O O Si Si O O Si Si O O Si O Si O O O Hf O O Hf O O Hf O O O Hf Hf Hf O O Hf O O Hf O O Hf O O O Hf O O O O O O Hf Hf O O O O O O O O O O O Hf Hf O O O O O O Hf Hf O O Hf O O Hf Hf Hf O O O O Hf O Hf Hf Hf La Be O O O O O Be La", "tags": "110111100111101011111011101101111001010000000011000001100111110010010000122122112221122122111222111111122111211212221221112122122211222221111221111111111", "positions_angstrom": [[1.372, 2.422, 9.827], [2.103, 8.412, 9.546], [0.545, 3.571, 9.051], [0.285, 2.592, 12.315], [10.513, 4.558, 10.186], [8.508, 4.781, 11.903], [6.365, 1.133, 12.259], [4.433, 6.752, 5.464], [5.133, 9.379, 5.96], [10.97, 2.225, 14.868], [4.857, 5.556, 9.722], [9.6, 5.587, 11.039], [10.096, 4.563, 14.057], [8.955, 9.348, 7.101], [7.262, 8.91, 11.347], [5.259, 4.156, 5.52], [10.234, 6.195, 13.786], [6.766, 1.22, 15.106], [2.743, 6.601, 16.648], [5.346, 1.034, 10.944], [5.964, 4.546, 12.723], [8.358, 6.497, 8.354], [2.555, 9.677, 11.458], [7.39, 2.375, 12.084], [4.306, 6.043, 13.972], [4.256, 7.725, 7.902], [8.891, 6.499, 9.878], [10.498, 6.342, 12.14], [6.817, 6.023, 8.278], [6.089, 9.134, 10.178], [6.852, 7.588, 12.102], [5.807, 1.301, 16.417], [5.975, 0.186, 9.661], [9.848, 2.943, 8.077], [9.446, 10.3, 8.315], [3.491, 8.96, 12.506], [4.066, 5.213, 5.898], [0.812, 1.628, 11.145], [5.896, 3.523, 7.931], [5.955, 1.586, 6.005], [10.474, 4.151, 5.788], [6.244, 3.152, 6.385], [1.408, 8.662, 8.138], [2.59, 8.597, 5.897], [10.284, 9.016, 6.175], [8.441, 7.936, 7.675], [7.145, 3.954, 11.819], [9.994, 0.841, 10.669], [6.064, 0.06, 6.619], [7.864, 3.404, 6.198], [1.165, 8.214, 6.605], [2.559, 4.74, 5.451], [1.379, 4.453, 7.954], [7.507, 0.77, 9.614], [1.964, 0.658, 11.742], [1.242, 4.994, 6.402], [0.971, 6.608, 6.434], [2.66, 6.842, 9.639], [0.621, 3.368, 13.706], [8.934, 10.514, 9.817], [7.193, 10.242, 12.293], [6.831, 4.04, 10.218], [9.262, 3.897, 6.862], [3.867, 6.323, 8.691], [3.258, 9.524, 9.923], [5.434, 0.229, 8.118], [4.122, 8.143, 6.303], [1.273, 8.718, 10.911], [6.134, 4.733, 8.992], [9.126, 5.378, 7.504], [7.634, 10.082, 6.462], [3.843, 5.244, 7.497], [2.763, 5.276, 14.988], [6.135, 7.931, 20.605], [6.133, 10.655, 20.412], [0.761, 2.684, 17.196], [9.634, 7.931, 20.604], [7.886, 5.445, 22.366], [0.981, 8.029, 16.568], [6.763, 3.818, 17.19], [9.637, 10.654, 20.412], [0.884, 3.004, 22.416], [9.634, 4.152, 21.993], [9.76, 5.479, 18.255], [4.29, 2.711, 16.872], [4.383, 5.446, 22.367], [9.632, 2.68, 20.604], [4.381, 8.0, 17.21], [4.383, 8.254, 22.418], [7.884, 3.003, 22.422], [9.468, 10.437, 18.433], [0.912, 1.366, 18.789], [10.43, 9.378, 15.408], [9.636, 9.401, 21.995], [0.885, 8.253, 22.418], [0.885, 10.696, 22.369], [1.126, 6.616, 14.606], [2.571, 5.298, 18.322], [2.081, 4.02, 13.617], [5.856, 6.576, 16.673], [7.891, 6.188, 18.706], [4.462, 1.377, 18.637], [7.816, 1.208, 18.792], [0.883, 5.446, 22.367], [2.635, 4.151, 21.993], [9.655, 0.625, 15.039], [4.528, 3.87, 15.184], [7.751, 10.397, 15.015], [7.884, 10.694, 22.369], [4.369, 9.363, 18.687], [4.295, 4.129, 18.257], [9.636, 5.405, 20.409], [9.817, 6.902, 16.85], [2.635, 10.654, 20.412], [6.135, 5.405, 20.41], [6.135, 2.68, 20.606], [4.31, 6.617, 18.784], [6.135, 4.152, 21.993], [7.884, 6.816, 20.893], [7.981, 9.271, 17.992], [9.817, 1.135, 16.859], [1.0, 6.649, 18.718], [2.635, 2.68, 20.604], [0.901, 4.108, 18.62], [4.384, 3.004, 22.419], [4.384, 1.565, 20.895], [6.08, 5.325, 18.211], [7.885, 8.253, 22.42], [2.633, 5.405, 20.41], [2.634, 9.401, 21.994], [9.446, 3.849, 17.03], [5.807, 9.224, 16.603], [0.883, 6.815, 20.892], [6.135, 9.402, 21.995], [0.883, 1.565, 20.894], [2.634, 7.932, 20.602], [4.384, 10.695, 22.37], [2.595, 1.538, 16.85], [2.285, 4.036, 16.556], [2.616, 10.521, 18.233], [0.721, 9.363, 18.109], [7.883, 1.566, 20.895], [4.384, 6.816, 20.892], [6.13, 10.519, 18.205], [7.773, 7.919, 15.953], [8.046, 3.334, 16.503], [8.936, 6.977, 14.222], [7.953, 2.339, 15.246], [2.767, 9.159, 16.663], [8.677, 9.096, 10.57], [5.799, 1.302, 13.777], [5.154, 4.676, 14.028], [4.694, 7.048, 12.01]]}, "run_times": ["melt and quench of 2 cells with the learned potential PET-MAD, 64 runs (153 atoms): 1,815 to 4,744 s each on 4 vCPUs (AMD EPYC, Intel Xeon).", "r²SCAN relaxation, 127 runs (153 atoms): 96 to 649 s each on 16 vCPUs (AMD EPYC, Intel Xeon).", "HSE06 single point, 4 runs (153 atoms): 370 to 755 s each on 16 vCPUs (AMD EPYC, Intel Xeon)."]}